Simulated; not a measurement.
{"material": "amorphous SiO₂/largely crystalline HfO₂ with an oxide layer of 75% Mo and 25% Ba", "family": "dipole layers between amorphous silica and largely crystalline hafnia", "design": {"dopant": "Mo", "codopant": "Ba", "share": 25}, "added_cations_1e14_per_cm2": {"Ba": 1.81, "Mo": 5.44}, "method": "Learned potentials made this structure. NEP89 quenched the two films, and PET-MAD relaxed them, and then, with every mass set to 25 u, melted the middle of the stack at 5000 K, held it at 3200 K for 4.5 ps, cooled it to 1400 K in 9 ps and then to 100 K, and relaxed it. r²SCAN at 500 eV (PAW, Γ point, dipole correction) then relaxed it for up to 12 steps, towards 0.12 eV/Å. Atoms tagged 0 stayed where the potentials put them, and those tagged 2 moved as one body. The undoped stacks' and crystalline oxides' values were calculated beforehand in the DFT code, with the same PAW files. A threshold shift is the vacuum step of a blank, which is the same stack with a layer of HfO₂, less this stack's.", "check_against_measurements": "This method missed its check: for six elements, differences between mean shifts were 0.32 V off, where 0.25 was allowed and predicting no change gives 0.44. That supports a large change's direction, and not its size. The other quantities are unchecked. No measured shift was compared for Ba. No measured shift was compared for Mo.", "limits": "There is no silicon channel, gate metal or fixed charge, and the layer was put at the interface by hand. The potentials have no explicit long-range electrostatics. PET-MAD's energies favour large dipoles more than r²SCAN's do, so it probably exaggerates differences between layers. The slab's free faces can set its gap. The melt's height is fixed by an assumed volume for each oxide, which the added thickness mostly repeats.", "note": "This is one small glass. Its step scatters from glass to glass by 0.6 to 1.2 V, depending on the layer, so only the mean of many is a prediction. A state's shares are as the DFT code divides it among the atoms, and another division would give other shares.", "zero_of_the_shifts": "The blank only adds HfO₂ to HfO₂, which should shift nothing, yet its vacuum step lies 0.26 ± 0.05 V from that of the stack with no layer, for an unknown cause. So the zero of these shifts is unsure by about that much, and those from the blank were mostly more negative than the measured ones.", "threshold_shift_of_all_cells_V": {"mean": -0.727, "standard_error": 0.089, "cells": 125, "mean_from_the_stack_with_no_layer": -0.458}, "r2SCAN": {"vacuum_step_hafnia_less_silica_eV": -2.436, "slab_gap_eV": 0.949, "highest_filled_state_shares": {"O": 0.95, "Si": 0.05, "Hf": 0.0, "Mo": 0.0, "Ba": 0.0}, "lowest_empty_state_shares": {"O": 0.37, "Si": 0.0, "Hf": 0.05, "Mo": 0.58, "Ba": 0.0}, "threshold_shift_V": 0.877, "largest_force_left_eV_per_angstrom": 0.065, "dopants": {"Ba": {"effective_coordination_number": 7.41, "oxygen_bond_angstrom": 2.829, "share_of_its_oxygens_on_Si": 0.31, "share_of_its_oxygens_on_Hf": 0.44}, "Mo": {"effective_coordination_number": 4.12, "oxygen_bond_angstrom": 1.797, "share_of_its_oxygens_on_Si": 0.08, "share_of_its_oxygens_on_Hf": 0.54}}, "Si_O_Si_bridges": 47, "oxygens_on_one_Si": 3, "O_O_bonds": 0}, "structure_from_the_learned_potentials": {"cell_angstrom": [10.5, 10.5, 31.0], "elements": "O O Si O O O O Si Si O O Si O O O Si O O Si Si Si O O Si O O O Si O O Si Si O O O O O Si Si O O O Si Si O O Si O O Si O O O O O O O O O Si O Si Si O O O O Si Si O O Si O Hf O Hf O Hf Hf O O Hf Hf O O O O Hf O O O O O O O Hf O Hf O Hf O Hf O O Hf O O Hf O O O Hf O Hf O O O O O Hf O O O Hf O O O O Hf Hf O Hf Hf Hf O O O Hf O O O O O Hf Mo O Ba O O O O O Mo O O O O O Mo Mo Ba Mo O O O O O O O Mo O O", "tags": "0111010001010011100100100000110011000100101011101110101000011010111101111122111211212222112221121111121221112222222211111211121212211212222112221111111111111111111111111111", "positions_angstrom": [[2.293, 9.936, 7.324], [7.981, 0.656, 9.802], [5.493, 8.032, 12.047], [3.365, 5.349, 10.936], [10.026, 10.475, 7.53], [7.864, 7.35, 10.06], [7.614, 9.796, 6.221], [3.198, 8.731, 6.73], [0.568, 2.601, 8.798], [4.045, 1.388, 12.719], [9.346, 1.275, 5.433], [4.242, 0.097, 11.758], [1.461, 1.271, 8.805], [9.196, 4.045, 5.564], [4.715, 3.986, 12.684], [6.421, 6.657, 9.822], [4.831, 6.667, 12.719], [6.15, 9.936, 8.376], [1.002, 10.329, 8.224], [4.781, 5.32, 11.771], [3.392, 6.002, 7.606], [3.493, 7.612, 7.883], [9.45, 7.162, 12.071], [0.441, 7.893, 5.93], [5.853, 1.203, 6.415], [0.282, 7.858, 7.571], [1.754, 5.787, 7.673], [6.083, 5.442, 6.872], [3.257, 5.717, 19.289], [5.504, 0.297, 10.793], [0.398, 6.431, 8.382], [9.341, 2.633, 6.353], [6.096, 5.374, 10.811], [3.61, 2.843, 10.583], [2.081, 8.043, 5.658], [0.166, 2.857, 7.255], [4.703, 9.292, 6.248], [3.013, 4.16, 9.834], [6.062, 10.117, 6.76], [10.09, 9.16, 5.349], [2.154, 3.319, 12.74], [6.029, 2.026, 8.875], [1.035, 4.398, 13.225], [9.2, 10.286, 6.124], [0.92, 9.362, 9.516], [1.475, 3.827, 9.429], [1.321, 9.809, 11.013], [9.614, 5.577, 7.786], [0.397, 0.543, 11.456], [3.613, 2.86, 12.228], [9.873, 2.172, 9.822], [6.267, 6.156, 8.315], [1.252, 4.811, 14.746], [4.55, 5.86, 6.405], [2.866, 10.274, 11.018], [10.116, 6.56, 5.418], [7.469, 5.895, 6.099], [5.995, 3.833, 6.876], [8.076, 2.392, 7.333], [6.438, 0.587, 9.508], [4.573, 9.235, 12.619], [9.087, 5.544, 6.209], [9.315, 0.822, 10.778], [3.85, 4.76, 8.576], [1.284, 8.367, 11.857], [1.167, 5.815, 12.407], [5.357, 7.774, 10.43], [0.457, 6.975, 11.542], [6.465, 2.39, 7.358], [4.357, 1.444, 16.869], [0.48, 6.573, 9.967], [8.36, 8.178, 11.404], [4.49, 9.894, 20.015], [7.965, 0.601, 21.574], [4.639, 0.513, 23.642], [8.131, 1.774, 25.221], [0.682, 1.683, 20.093], [10.048, 3.276, 19.693], [1.257, 0.532, 21.549], [6.377, 2.926, 25.65], [2.779, 1.795, 21.886], [6.852, 3.384, 20.314], [9.877, 4.36, 24.119], [2.439, 7.179, 21.243], [4.638, 5.762, 23.636], [9.884, 0.484, 25.595], [1.127, 0.518, 23.637], [4.633, 7.022, 25.218], [10.487, 2.291, 15.112], [6.586, 2.415, 18.529], [9.886, 8.175, 25.648], [8.134, 8.49, 23.835], [4.636, 8.489, 23.829], [6.34, 9.819, 21.944], [6.481, 4.874, 21.895], [4.632, 1.775, 25.221], [2.944, 9.772, 21.95], [4.472, 5.507, 21.192], [9.131, 5.184, 16.296], [4.416, 0.88, 21.508], [0.153, 7.974, 15.111], [1.128, 1.775, 25.22], [10.128, 7.057, 21.385], [1.128, 3.242, 23.828], [1.13, 7.026, 25.215], [7.739, 7.521, 20.673], [4.43, 4.151, 17.431], [0.186, 3.954, 16.324], [6.387, 0.484, 25.593], [4.63, 3.236, 23.826], [2.88, 5.733, 25.58], [9.884, 9.612, 24.122], [8.126, 5.768, 23.638], [2.879, 4.356, 24.116], [8.128, 3.241, 23.83], [1.122, 5.766, 23.635], [8.34, 4.699, 19.889], [2.825, 8.363, 18.583], [9.658, 7.759, 18.475], [9.704, 6.972, 16.673], [2.879, 4.634, 21.999], [2.881, 8.172, 25.646], [8.088, 9.952, 19.916], [6.315, 8.791, 20.066], [9.925, 4.52, 22.028], [6.381, 5.733, 25.594], [4.83, 7.461, 20.62], [6.381, 8.174, 25.651], [1.135, 5.603, 21.477], [6.386, 9.608, 24.124], [8.139, 0.517, 23.639], [9.687, 8.615, 20.186], [8.383, 5.854, 21.533], [6.379, 4.359, 24.12], [2.025, 3.566, 17.262], [9.878, 2.926, 25.648], [2.881, 0.483, 25.588], [8.132, 7.022, 25.222], [2.88, 2.924, 25.646], [8.03, 7.898, 15.953], [9.811, 10.087, 21.94], [1.133, 8.492, 23.824], [9.877, 5.734, 25.59], [2.884, 9.608, 24.121], [4.824, 2.549, 18.104], [7.83, 2.749, 14.446], [2.822, 7.558, 14.373], [9.05, 9.579, 11.17], [7.05, 8.233, 12.4], [10.19, 10.136, 16.843], [0.858, 4.725, 19.78], [3.911, 1.837, 19.484], [0.035, 9.813, 15.182], [3.476, 6.314, 16.528], [1.699, 10.249, 14.958], [5.07, 4.142, 19.942], [9.97, 2.841, 17.843], [9.389, 0.174, 14.111], [2.718, 5.275, 17.667], [6.526, 8.856, 16.32], [1.8, 0.925, 17.749], [9.23, 2.207, 13.725], [6.202, 1.87, 21.519], [10.059, 3.741, 12.968], [6.866, 10.487, 16.058], [8.598, 2.27, 20.777], [8.646, 1.602, 12.097], [5.175, 8.393, 15.333], [1.19, 9.426, 20.174], [3.081, 8.55, 20.245], [6.161, 8.569, 18.107], [0.969, 5.895, 17.252]]}, "structure_after_r2SCAN": {"cell_angstrom": [10.5, 10.5, 31.0], "elements": "O O Si O O O O Si Si O O Si O O O Si O O Si Si Si O O Si O O O Si O O Si Si O O O O O Si Si O O O Si Si O O Si O O Si O O O O O O O O O Si O Si Si O O O O Si Si O O Si O Hf O Hf O Hf Hf O O Hf Hf O O O O Hf O O O O O O O Hf O Hf O Hf O Hf O O Hf O O Hf O O O Hf O Hf O O O O O Hf O O O Hf O O O O Hf Hf O Hf Hf Hf O O O Hf O O O O O Hf Mo O Ba O O O O O Mo O O O O O Mo Mo Ba Mo O O O O O O O Mo O O", "tags": "0111010001010011100100100000110011000100101011101110101000011010111101111122111211212222112221121111121221112222222211111211121212211212222112221111111111111111111111111111", "positions_angstrom": [[2.293, 9.936, 7.324], [7.973, 0.661, 9.837], [5.486, 8.045, 12.04], [3.347, 5.368, 10.936], [10.026, 10.475, 7.53], [7.856, 7.365, 10.053], [7.614, 9.796, 6.221], [3.198, 8.731, 6.73], [0.568, 2.601, 8.798], [4.026, 1.4, 12.736], [9.346, 1.275, 5.433], [4.245, 0.115, 11.767], [1.461, 1.271, 8.805], [9.196, 4.045, 5.564], [4.712, 4.011, 12.691], [6.414, 6.669, 9.82], [4.801, 6.696, 12.724], [6.15, 9.936, 8.376], [1.002, 10.329, 8.224], [4.762, 5.344, 11.774], [3.392, 6.002, 7.606], [3.493, 7.612, 7.883], [9.45, 7.159, 12.064], [0.441, 7.893, 5.93], [5.853, 1.203, 6.415], [0.282, 7.858, 7.571], [1.754, 5.787, 7.673], [6.083, 5.442, 6.872], [3.146, 5.728, 19.443], [5.499, 0.313, 10.797], [0.398, 6.431, 8.382], [9.341, 2.633, 6.353], [6.077, 5.398, 10.819], [3.571, 2.863, 10.62], [2.081, 8.043, 5.658], [0.166, 2.857, 7.255], [4.703, 9.292, 6.248], [3.002, 4.172, 9.836], [6.062, 10.117, 6.76], [10.09, 9.16, 5.349], [2.168, 3.358, 12.85], [6.029, 2.026, 8.875], [1.028, 4.427, 13.304], [9.2, 10.286, 6.124], [0.926, 9.362, 9.517], [1.469, 3.83, 9.428], [1.331, 9.802, 11.012], [9.614, 5.577, 7.786], [0.404, 0.529, 11.47], [3.6, 2.884, 12.262], [9.883, 2.161, 9.836], [6.267, 6.156, 8.315], [1.182, 4.847, 14.842], [4.55, 5.86, 6.405], [2.874, 10.27, 11.032], [10.116, 6.56, 5.418], [7.469, 5.895, 6.099], [5.995, 3.833, 6.876], [8.076, 2.392, 7.333], [6.438, 0.59, 9.509], [4.59, 9.259, 12.638], [9.087, 5.544, 6.209], [9.321, 0.819, 10.801], [3.85, 4.76, 8.576], [1.291, 8.363, 11.863], [1.162, 5.832, 12.468], [5.348, 7.791, 10.426], [0.463, 6.969, 11.55], [6.465, 2.39, 7.358], [4.265, 1.406, 17.196], [0.491, 6.558, 9.976], [8.358, 8.177, 11.402], [4.291, 9.92, 20.272], [7.791, 0.64, 21.838], [4.445, 0.578, 23.917], [7.937, 1.84, 25.496], [0.5, 1.747, 20.359], [9.864, 3.333, 19.891], [1.066, 0.588, 21.813], [6.183, 2.991, 25.925], [2.598, 1.824, 22.176], [6.679, 3.423, 20.634], [9.683, 4.426, 24.393], [2.294, 7.174, 21.442], [4.444, 5.828, 23.911], [9.69, 0.55, 25.87], [0.933, 0.584, 23.912], [4.439, 7.088, 25.493], [10.343, 2.386, 15.264], [6.46, 2.407, 18.858], [9.692, 8.241, 25.923], [7.94, 8.556, 24.11], [4.442, 8.555, 24.104], [6.156, 9.858, 22.194], [6.288, 4.938, 22.15], [4.438, 1.84, 25.496], [2.758, 9.808, 22.217], [4.239, 5.545, 21.351], [9.102, 5.308, 16.479], [4.235, 0.929, 21.771], [0.105, 8.055, 15.276], [0.934, 1.841, 25.494], [9.944, 7.105, 21.65], [0.934, 3.308, 24.103], [0.936, 7.091, 25.49], [7.579, 7.554, 20.869], [4.359, 4.12, 17.672], [0.103, 4.022, 16.433], [6.193, 0.55, 25.867], [4.437, 3.302, 24.101], [2.686, 5.798, 25.855], [9.69, 9.678, 24.396], [7.932, 5.834, 23.912], [2.685, 4.421, 24.39], [7.934, 3.307, 24.105], [0.928, 5.831, 23.91], [8.163, 4.735, 20.166], [2.668, 8.4, 18.835], [9.614, 7.799, 18.729], [9.677, 7.083, 16.877], [2.689, 4.691, 22.258], [2.687, 8.238, 25.921], [7.925, 9.997, 20.183], [6.142, 8.833, 20.305], [9.722, 4.577, 22.313], [6.188, 5.799, 25.869], [4.67, 7.503, 20.846], [6.187, 8.24, 25.926], [0.932, 5.643, 21.747], [6.192, 9.674, 24.398], [7.945, 0.583, 23.914], [9.506, 8.645, 20.428], [8.189, 5.91, 21.796], [6.186, 4.425, 24.395], [1.95, 3.654, 17.354], [9.684, 2.992, 25.923], [2.687, 0.549, 25.863], [7.938, 7.088, 25.497], [2.686, 2.99, 25.921], [7.969, 8.015, 16.253], [9.636, 10.132, 22.217], [0.939, 8.558, 24.099], [9.683, 5.8, 25.865], [2.69, 9.674, 24.396], [4.707, 2.542, 18.407], [7.744, 2.82, 14.397], [2.839, 7.629, 14.464], [9.043, 9.583, 11.199], [7.046, 8.22, 12.4], [10.081, 10.211, 16.995], [0.67, 4.774, 20.047], [3.743, 1.848, 19.779], [-0.018, 9.892, 15.341], [3.519, 6.316, 16.646], [1.651, 10.333, 15.183], [4.889, 4.121, 20.2], [9.953, 2.936, 18.031], [9.384, 0.244, 14.21], [2.678, 5.334, 17.774], [6.454, 8.979, 16.55], [1.63, 1.042, 17.967], [9.176, 2.251, 13.769], [6.035, 1.908, 21.838], [10.069, 3.745, 13.028], [6.816, 10.599, 16.254], [8.426, 2.293, 21.012], [8.673, 1.608, 12.138], [5.135, 8.503, 15.528], [1.035, 9.473, 20.438], [2.891, 8.611, 20.497], [6.024, 8.738, 18.334], [0.974, 6.035, 17.393]]}, "run_times": ["melt and quench of 2 cells with the learned potential PET-MAD, 64 runs (172 atoms): 2,215 to 5,011 s each on 4 vCPUs (AMD EPYC, Intel Xeon).", "r²SCAN relaxation, 128 runs (172 atoms): 112 to 2,247 s each on 16 vCPUs (AMD EPYC, Intel Xeon).", "HSE06 single point, 4 runs (172 atoms): 556 to 752 s each on 16 vCPUs (AMD EPYC, Intel Xeon)."]}